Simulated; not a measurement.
{"formula": "TbScO3", "space_group": "Pnma", "property": "relaxed structure and ground state", "method": {"name": "HSEsol", "program": "our DFT code", "in_general": "The crystal is relaxed with density functional theory in our DFT code, a plane-wave PAW code, using HSEsol, a hybrid of PBEsol with a quarter of exact exchange at short range, with spin. DFT starts from a learned potential's guess (PET-MAD or PET-OMat) where that lies near the starting structure, and from the starting structure too where the guess goes far. A few collinear magnetic orders are tried wherever a moment survives, and the relaxation keeps the starting symmetry unless such an order lowers it. All this is at 0 K, for perfectly ordered crystals, without zero-point energy, spin–orbit coupling, a Hubbard U or long-range dispersion forces. Here r²SCAN relaxes each crystal first and searches its magnetic orders. HSEsol then relaxes it again on a coarser k-mesh, and its energy is corrected to the usual mesh by the change that r²SCAN shows between the two. In HSE06, where we tested it, that leaves an error of about 2 meV per atom in an insulator, and up to 20 in a metal. Where both functionals give a crystal no moments and a gap of over 0.15 eV, and r²SCAN shows that the coarser mesh displaces its structure, that is corrected in the same way.", "caveats": ["Holding 4f in the core can leave false steps in formation energy against La and Lu, which keep it in the valence. We haven't measured them in HSEsol. A frozen 4f shell overstates the lanthanides' contraction. In our r²SCAN tests against measured cells, insulators' volumes were typically 2% too large with Pr or Nd and 1 to 2% too small with Dy to Tm, against 0.5% too large with Y, La or Lu.", "Tb's filled 4f level can really lie above the anions' bands, and narrow the gap greatly. Tb₂O₃'s measured optical gap is 3.8 eV (quoted by Gillen et al., arXiv:1208.0503), while in our test HSE06 gave 5.1 with that shell frozen.", "HSEsol keeps HSE06's screening length, which HSE06's authors chose partly by its agreement with 13 solids' measured band gaps, and this crystal may have been among them.", "Our PAW files hold the 4f electrons of Tb in the core, as those of a trivalent ion, so its 4f moments and levels are left out unless a method treats that shell by name."]}, "notes": ["Tb is calculated as trivalent, with its 4f electrons held in the core, so their moment and levels are left out. Its PAW file is pslibrary's, regenerated by Quantum ESPRESSO 7.5's atomic code with an added f projector that was set by agreement with VASP."], "structure": {"cell": {"a": 5.675, "b": 7.844, "c": 5.39}, "sites": [["Tb", "4c", 0.0629, 0.25, 0.4797], ["Sc", "4a", 0, 0, 0], ["O", "4c", 0.4462, 0.25, 0.6267], ["O", "8d", 0.1954, 0.5665, 0.6928]], "relaxed_in": "HSEsol", "starting_structure": "a measured one from the Crystallography Open Database", "before_relaxation": {"space_group": "Pnma", "cell": {"a": 5.729, "b": 7.917, "c": 5.465}, "sites": [["Tb", "4c", 0.0595, 0.25, 0.4836], ["Sc", "4a", 0, 0, 0], ["O", "4c", 0.4449, 0.25, 0.6202], ["O", "8d", 0.2007, 0.5564, 0.6918]]}}, "values": {"volume_Å3_per_atom": 12.0, "density_g_per_cm3": 6.97, "formation_energy_eV_per_atom": -3.807, "band_gap_eV": 6.37, "least_direct_gap_eV": 6.37, "magnetic_order_without_4f_moments": "none"}, "measured": ["Measured at an unlisted temperature: a = 5.729 Å, b = 7.917 Å and c = 5.465 Å (Liferovich and Mitchell, Journal of Solid State Chemistry 177, 2188, 2004; COD 1534045). The relaxed volume is 3.2% smaller. In the measured cell, the relaxed fractional coordinates put every atom within 0.09 Å of its measured place."], "notes_on_the_results": {"notes": ["Relaxed TbScO₃: space group Pnma, 20 atoms in the primitive cell, 12.00 Å³ per atom, 6.97 g/cm³", "Neighbours: Tb has 8 O (6 at 2.22 to 2.52 and 2 at 2.84 Å) [1 more O at 3.33 Å]. Sc has 6 O (2 at 2.06, 2 at 2.08 and 2 at 2.10 Å) [ScO₆ octahedron, angles 87 to 93°]. O1 has 2 Sc at 2.10 Å and 2 Tb at 2.22 and 2.31 Å. O2 has 2 Sc at 2.06 and 2.08 Å and 3 Tb (1 at 2.25, 1 at 2.52 and 1 at 2.84 Å). The shortest Tb–Sc distance is 3.16 Å, Tb–Tb 3.77 Å and Sc–Sc 3.91 Å.", "Formation energy: −3.807 eV per atom, from hcp Tb (space group P6_3/mmc, with weak ferromagnetic 5d moments in HSEsol), hcp Sc (space group P6_3/mmc, ferromagnetic in the lowest state that our search found in HSEsol, unlike the real metal) and O₂ molecules.", "Holding 4f in the core can leave false steps in formation energy against La and Lu, which keep it in the valence. We haven't measured them in HSEsol. A frozen 4f shell overstates the lanthanides' contraction. In our r²SCAN tests against measured cells, insulators' volumes were typically 2% too large with Pr or Nd and 1 to 2% too small with Dy to Tm, against 0.5% too large with Y, La or Lu. Tb's filled 4f level can really lie above the anions' bands, and narrow the gap greatly. Tb₂O₃'s measured optical gap is 3.8 eV (quoted by Gillen et al., arXiv:1208.0503), while in our test HSE06 gave 5.1 with that shell frozen.", "Magnetism: no moments. Tb's 4f moment is left out, since its 4f electrons are held in the core.", "r²SCAN had relaxed the crystal to 12.31 Å³ per atom.", "Band gap (HSEsol): 6.37 eV, direct, at Γ. On this structure r²SCAN's gap is 5.16 eV, and direct."]}, "run_times": {"this_calculation": ["Our DFT code, r²SCAN single point, 4 runs (20 atoms): from 5 s (18 k-points) to 19 s (36 k-points, spin-polarised) on 4 vCPUs (AMD EPYC), summing to 54 s.", "Our DFT code, r²SCAN relaxation (20 atoms, 36 k-points, 6 steps): 21 s on 4 vCPUs (AMD EPYC).", "Our DFT code, HSEsol relaxation (20 atoms, 18 k-points, 6 steps): 3.6 min on 16 vCPUs (Intel Xeon).", "Our DFT code, r²SCAN single point with band energies (20 atoms, 36 k-points, bands at 72 k-points): 8 s on 16 vCPUs (AMD EPYC).", "Our DFT code, r²SCAN single point with band energies (20 atoms, 36 k-points, bands at 4 k-points): 6 s on 4 vCPUs (AMD EPYC).", "Our DFT code, HSEsol single point with band energies (20 atoms, 24 k-points, bands at 2 k-points): 97 s on 16 vCPUs (Intel Xeon).", "Together these used 91 vCPU-minutes."]}}